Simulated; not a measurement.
{"material": "amorphous Ti₂₉Te₇₁ oxide", "family": "optical oxide films and glasses", "design": {"base": "Te", "second": "Ti", "second_percent": 29, "third": null, "third_percent": 0, "fourth": null, "fourth_percent": 0}, "nominal_atomic_percent": {"O": 66.67, "Te": 23.67, "Ti": 9.67}, "method": "One cell of this glass, which learned potentials quenched from the melt and DFT then relaxed. One cell's values scatter about the glass's. Springs kept the hot anions from pairing. So fast a quench leaves more disorder than a real glass has, and the composition may really crystallise or unmix. VASP then calculated the cells in r²SCAN+rVV10 at one k-point, without spin. A cell counts as relaxed if no force is over 0.15 eV/Å. A learned potential proposes how the ions follow a strain or a field, and directions in which it slides are pinned. That can leave one cell's modulus a fifth too high. The moduli are Voigt's averages, an upper bound. Neighbours are counted within 1.32 times the cation's usual distance to its three nearest anions, and their means are over the cations. The mean bond length averages each kind of bond's median. The formation energy is from the elements' crystals and molecules, whose runs had their own cutoff and k-meshes, with no correction. The electrons' responses are plain r²SCAN's. The spectrum is of independent electrons on a finer mesh, with the empty bands raised by HSE06's shift. Tauc's line is fitted where α is 30,000 to 200,000 per cm, and no gap is given where it ends well below the cells' lowest transitions. The index is at 633 nm, from ε∞ in a finite field, with that spectrum's dispersion.", "check_against_measurements": {"summary": "Against measurements on dense films and bulk glasses of oxides and oxynitrides, this method's mean error, and its root-mean-square error in a change, were: density 1% low and 5% (45 cases); Young's modulus 18% low and 21% (29 cases); index 1% high and 3% (34 cases); dielectric constant κ 3% low and 37% (76 cases); Tauc gap 13% low and 23% (31 cases, and 1 with no value). Over amorphous materials of all sorts, they were 1% high and 2% for 50 bond lengths, and 1% high and 13% for 53 coordination numbers. No formation energy or thermal conductivity was compared.", "properties": {"density": {"bar": "met", "least_change_taken_as_resolved": "12%"}, "Young's modulus": {"bar": "missed, with an error in a change of 21% (23% among films), against a bar of 11% and 64% for predicting no change", "least_change_taken_as_resolved": "26%"}, "refractive index": {"bar": "missed, with an error in a change of 4.1% among films, against a bar of 3.5% and 19% for predicting no change", "least_change_taken_as_resolved": "7%"}, "dielectric constant κ": {"bar": "missed, with an error in a change of 37% (45% among films), against a bar of 15% and 90% for predicting no change", "least_change_taken_as_resolved": "57%"}, "Tauc gap": {"bar": "missed, with an error in a change of 23%, against a bar of 9% and 39% for predicting no change", "least_change_taken_as_resolved": "26%"}, "mean bond length": {"bar": "missed, with an error in a change of 2.7% among films, against a bar of 2% and 22% for predicting no change", "least_change_taken_as_resolved": "4%"}, "mean coordination number": {"bar": "missed, with an error in a change of 13% (15% among films), against a bar of 10% and 69% for predicting no change", "least_change_taken_as_resolved": "17%"}}}, "atoms_in_the_cell": {"O": 68, "Te": 24, "Ti": 10}, "density_g_per_cm3": 5.155, "youngs_modulus_gpa": 59.251, "mean_coordination": 4.382, "mean_bond_length_angstrom": 1.941, "formation_energy_ev_per_atom": -1.747, "static_dielectric_constant": 22.839, "refractive_index": 2.244, "tauc_gap_ev": 3.566, "bulk_modulus_gpa": 38.731, "shear_modulus_gpa": 23.795, "electronic_dielectric_constant": 4.736, "hse06_gap_between_levels_at_gamma_ev": 3.561, "failures": [], "structure_from_the_learned_potential": {"cubic_cell_side_angstrom": 11.369, "positions_angstrom": {"O": [[5.195, 0.751, 3.65], [0.9, 2.187, 1.252], [4.293, 5.95, 9.315], [7.03, 4.436, 6.829], [11.135, 1.897, 6.512], [7.06, 10.032, 1.023], [1.059, 8.46, 0.028], [8.796, 10.421, 10.341], [7.581, 1.962, 3.287], [7.931, 4.504, 4.51], [2.162, 8.116, 7.602], [6.795, 7.604, 8.829], [2.394, 5.228, 7.665], [5.21, 2.645, 0.355], [6.328, 0.566, 9.969], [6.526, 10.343, 7.98], [8.809, 8.872, 7.136], [5.17, 5.469, 4.608], [11.181, 10.27, 3.436], [3.322, 2.366, 4.134], [9.459, 6.698, 4.77], [5.894, 9.111, 5.83], [9.591, 0.222, 5.326], [9.937, 4.32, 6.232], [2.155, 10.242, 9.138], [4.383, 8.755, 9.371], [11.185, 7.593, 2.961], [0.925, 1.201, 3.815], [9.722, 9.378, 1.38], [8.931, 5.125, 11.012], [4.466, 6.948, 6.737], [0.32, 6.642, 6.597], [2.736, 0.892, 10.766], [1.495, 4.026, 3.11], [7.655, 2.979, 10.571], [11.165, 6.281, 9.601], [6.394, 7.533, 3.503], [10.035, 2.78, 4.081], [2.928, 3.067, 9.132], [4.408, 3.738, 6.654], [10.054, 5.032, 2.545], [9.585, 3.78, 8.93], [3.341, 9.465, 0.409], [9.452, 6.312, 7.614], [3.965, 0.564, 8.206], [2.265, 1.525, 6.229], [2.964, 3.636, 0.609], [11.203, 4.224, 0.013], [5.059, 0.216, 0.767], [8.033, 7.255, 1.56], [6.348, 5.733, 10.95], [10.249, 1.643, 10.275], [0.043, 10.806, 10.531], [10.86, 10.798, 7.86], [7.322, 4.545, 2.005], [2.929, 7.487, 2.246], [5.622, 3.684, 9.108], [6.914, 0.882, 5.796], [10.969, 9.05, 5.778], [3.641, 8.053, 4.641], [3.066, 10.724, 4.823], [1.494, 11.023, 1.512], [9.301, 2.716, 1.321], [8.591, 0.873, 8.232], [5.552, 8.014, 0.266], [7.113, 6.976, 6.136], [4.694, 9.609, 2.745], [1.291, 5.934, 0.884]], "Te": [[1.521, 2.812, 4.751], [3.975, 0.93, 5.355], [9.419, 2.298, 5.823], [3.542, 1.794, 0.965], [9.854, 8.972, 3.304], [2.569, 7.366, 0.394], [0.042, 0.709, 2.129], [11.305, 11.089, 6.019], [10.563, 6.09, 0.023], [8.284, 8.912, 0.14], [6.656, 1.366, 0.255], [6.725, 0.845, 8.055], [6.459, 6.217, 1.717], [10.959, 5.902, 3.934], [5.484, 7.383, 5.129], [5.877, 3.871, 5.425], [2.357, 1.294, 8.811], [3.487, 9.564, 7.966], [6.995, 0.321, 4.01], [2.931, 9.246, 3.34], [10.829, 4.87, 8.04], [10.589, 8.107, 7.461], [2.418, 6.596, 6.416], [7.221, 4.628, 9.593]], "Ti": [[1.597, 10.28, 11.074], [4.017, 4.348, 8.403], [9.956, 0.073, 9.422], [8.662, 3.529, 2.832], [9.618, 3.176, 10.941], [7.069, 8.675, 7.348], [1.34, 4.003, 1.303], [5.383, 7.237, 9.9], [5.079, 9.696, 0.967], [8.403, 5.549, 5.923]]}}, "structure_relaxed_by_dft": {"cubic_cell_side_angstrom": 11.424, "positions_angstrom": {"O": [[5.247, 0.495, 3.72], [0.861, 2.15, 1.236], [5.265, 5.758, 8.764], [7.011, 4.444, 6.855], [11.249, 1.849, 6.379], [7.094, 9.994, 1.325], [1.141, 8.334, 11.319], [8.731, 10.917, 10.794], [7.25, 2.133, 2.943], [7.91, 4.513, 4.555], [1.979, 8.4, 7.538], [6.743, 8.05, 8.899], [2.723, 5.737, 8.027], [5.281, 2.558, 0.427], [6.206, 0.488, 10.031], [6.414, 10.496, 7.791], [8.95, 8.962, 7.598], [5.296, 5.609, 4.7], [11.167, 10.301, 3.519], [3.381, 2.232, 4.101], [9.518, 6.689, 4.845], [6.761, 9.366, 5.43], [9.577, 0.136, 5.576], [9.977, 4.347, 6.194], [2.347, 10.297, 9.372], [3.925, 8.142, 9.533], [11.055, 7.59, 2.923], [0.919, 1.164, 3.782], [9.771, 9.479, 1.454], [9.004, 5.101, 10.962], [4.302, 7.817, 6.876], [0.45, 6.705, 6.578], [2.869, 1.0, 10.807], [1.497, 3.953, 3.113], [7.613, 2.849, 10.597], [11.271, 6.157, 9.592], [7.142, 7.361, 3.438], [9.666, 2.465, 4.138], [2.695, 3.172, 8.949], [4.311, 3.87, 6.569], [10.145, 4.918, 2.746], [9.699, 3.74, 8.872], [3.342, 9.445, 0.566], [9.595, 6.349, 7.614], [4.09, 0.81, 8.17], [2.311, 1.43, 6.177], [2.991, 3.583, 0.649], [11.223, 4.192, 0.054], [5.097, 0.115, 0.863], [8.224, 7.24, 1.176], [6.253, 5.712, 10.992], [10.415, 1.702, 10.295], [11.362, 10.62, 10.541], [10.994, 10.974, 7.98], [7.456, 4.674, 1.993], [2.489, 7.655, 2.435], [5.395, 3.347, 9.211], [7.186, 1.257, 5.568], [10.858, 9.076, 5.905], [2.319, 8.298, 4.857], [3.359, 10.636, 5.116], [1.362, 11.034, 1.41], [9.309, 2.741, 1.279], [8.542, 0.748, 8.402], [5.672, 8.2, 0.163], [7.154, 7.077, 6.227], [4.645, 9.212, 2.92], [1.328, 5.88, 0.892]], "Te": [[1.605, 2.705, 4.749], [4.093, 0.903, 5.437], [9.383, 2.137, 5.99], [3.609, 1.76, 0.985], [9.837, 9.018, 3.347], [2.607, 7.351, 0.589], [0.007, 0.697, 2.105], [11.354, 11.108, 6.138], [10.621, 6.031, 11.363], [8.334, 9.181, 0.182], [6.744, 1.312, 0.239], [6.673, 0.875, 8.201], [6.672, 6.342, 1.716], [11.035, 5.966, 4.006], [5.89, 7.715, 4.835], [5.893, 3.977, 5.358], [2.46, 1.293, 8.863], [3.569, 9.337, 8.103], [7.112, 0.476, 3.878], [2.743, 9.414, 3.462], [10.903, 4.832, 7.985], [10.784, 8.081, 7.55], [2.589, 6.858, 6.432], [6.793, 4.568, 9.478]], "Ti": [[1.549, 10.162, 11.072], [3.947, 4.369, 8.268], [10.007, 0.139, 9.58], [8.664, 3.504, 2.816], [9.538, 3.228, 10.916], [7.256, 8.876, 7.256], [1.342, 3.959, 1.312], [5.534, 7.303, 9.91], [5.086, 9.678, 1.159], [8.431, 5.543, 5.959]]}}, "run_times": ["melt and quench on the learned potential PET-MAD-S 1.6 (with VASP's single points, to correct its pressure), 6 runs (99 to 102 atoms): 4,192 to 5,807 s each on 4 vCPUs (AMD EPYC, Intel Xeon).", "r²SCAN+rVV10 relaxation in VASP, 6 runs (99 to 102 atoms): 473 to 2,405 s each on 16 vCPUs (AMD EPYC, Intel Xeon).", "r²SCAN response to a field in VASP, 4 runs (99 to 102 atoms): 1,174 to 3,237 s each on 16 vCPUs (AMD EPYC, Intel Xeon).", "r²SCAN+rVV10 force constants in VASP, 4 runs (99 to 102 atoms): 736 to 1,078 s each on 16 vCPUs (AMD EPYC, Intel Xeon).", "r²SCAN+rVV10 elastic constants in VASP, 6 runs (99 to 102 atoms): 793 to 2,273 s each on 16 vCPUs (AMD EPYC, Intel Xeon).", "HSE06 levels in VASP, 4 runs (99 to 102 atoms): 252 to 518 s each on 16 vCPUs (AMD EPYC, Intel Xeon).", "r²SCAN optical spectrum in VASP, 4 runs (99 to 102 atoms): 744 to 1,891 s each on 16 vCPUs (AMD EPYC, Intel Xeon)."]}